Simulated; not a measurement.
{"formula": "Sc8RhGa3", "space_group": "P6_3mc", "property": "optical response and colour of a metal", "method": {"name": "r²SCAN", "program": "dft", "known_error": "In our tests on 21 metals, its reflectance near 633 nm missed the measured one by 4 percentage points in the median, but by 19 to 28 in copper, TiN and AuAl₂, and in an earlier test by 38 in VN."}, "notes": ["The spectrum is that of independent particles, without local fields or spin–orbit coupling. The free electrons' damping isn't calculated, but taken as 0.1 eV. The transitions between bands are smeared by 0.1 eV, and their lifetimes, which would smooth peaks and dips, are left out.", "A reflectance is a flat surface's at normal incidence, and the colour is that of its mirror reflection in daylight. They and ε are means over polarisations. The film is free-standing and has that mean ε, and the sunlight is AM1.5G. The sphere is far smaller than the wavelength, and a value for a range is a mean over photon energy."], "caution": "Some of these results are doubtful; see the notes after them.", "values": {"unscreened_plasma_energy_of_free_electrons_eV": null, "polarisation_of_plasmon_and_onset": "none, as they are those of the mean ε", "lowest_plasmon_eV": null, "interband_onset_eV": null, "reflectance_percent": {"450 nm": 46, "550 nm": 53, "633 nm": 52, "650 nm": 53}, "permittivity_at_633_nm": {"ε1": 0.97, "ε2": 20}, "interband_ε2": {"0.5 eV": 65, "0.75 eV": 39, "1 eV": 28, "1.25 eV": 36, "1.5 eV": 32, "2 eV": 20, "3 eV": 13, "5 eV": 7.7}, "colour_CIELAB": {"L*": 77, "a*": -1, "b*": 6, "C*": 6}, "sunlight_absorbed_by_an_opaque_piece_percent": 45, "daylight_through_a_10_nm_film_percent": 25, "width_of_hyperbolic_range_eV": 0.0, "absorption_of_a_small_sphere_in_water_um2_per_um3": {"400 to 700 nm": 17, "700 to 1350 nm": 4.3}, "mean_interband_ε2_from_800_to_2500_nm": 38}, "structure": {"cell": {"a": 9.429, "c": 6.371}, "sites": [["Sc", "2a", 0, 0, 0], ["Sc", "2b", "1/3", "2/3", 0.1203], ["Sc", "6c", 0.1711, 0.8289, 0.7733], ["Sc", "6c", 0.4715, 0.5285, 0.4825], ["Rh", "2b", "1/3", "2/3", 0.7159], ["Ga", "6c", 0.1642, 0.8358, 0.2379]], "relaxed_in": "r²SCAN", "starting_structure": "a guess, made by putting other elements into another crystal's structure, and relaxing or resizing it with learned potentials"}, "ground_state": {"method": "r²SCAN", "program": "dft", "energy_above_hull_meV_per_atom": 0, "magnetic_order": "none"}, "notes_on_the_results": {"notes": ["In this method it is a semimetal, whose few free carriers depend on how the Fermi level is smeared. Their plasma energy comes out about 0.6 eV (0.6 across c and 0.5 along c), which is too rough to count as a value, and the plasmon gets none either.", "Up to 8 eV, the mean ε₂ of the transitions between bands has local peaks of 66 at 0.5 eV and 37 at 1.3 eV. It is already over 1 at 0.3 eV, the lowest energy that is looked at, so no onset is given.", "At 633 nm, depending on the polarisation, it reflects 54% across c and 48% along c, a contrast of 6 points.", "The absorption of a small sphere of it in water has no strong, clear peak between 0.5 and 5 eV, but rises to 62 μm² per μm³ by 5 eV. The sphere's plasmon needs ε₁ near −3.5 and a small ε₂.", "From 1.45 eV to 1.88 eV, ε₁ is negative for one polarisation and positive for another, and that is the widest of several such stretches. But to count as hyperbolic it has to be larger in size than ε₂ in both, and no such range is 0.05 eV wide. Within that stretch it comes nearest at 1.51 eV, where ε is 4.6 + 28i across c and −6.0 + 39i along c.", "The remaining notes are on the crystal's structure and ground state.", "The ground state's bands, in r²SCAN, touch or overlap only slightly, and that functional can close a real gap."]}, "run_times": {"this_property": ["r²SCAN single point with independent-particle optics (24 atoms, 175 k-points, 376 bands, k·p interpolation between the k-points): 1.7 min on 16 vCPUs (AMD EPYC)."]}}